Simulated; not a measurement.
{"formula": "Sc4Pd5Au", "space_group": "C2/m", "property": "plasma frequency and Fermi velocity", "method": {"name": "r²SCAN", "program": "The DFT code and BoltzTraP2 26.3.1", "known_error": "In our tests on 28 metals, its plasma frequencies missed the measured ones by 13% in the median and were mostly too high, most of all in the magnets Fe and FeSn, at 1.7 and 2.6 times the measured."}, "notes": ["BoltzTraP2 interpolated the bands from 1014 irreducible k-points. The sums over the Fermi surface are at 300 K, without spin–orbit coupling. The plasma frequency is Drude's, unscreened. All electrons are taken to have one mean free path λ, which isn't calculated. Correlations that make electrons heavier are left out."], "structure": {"cell": {"a": 14.814, "b": 4.491, "c": 5.597, "beta": 111.17}, "sites": [["Sc", "4i", 0.1985, 0, 0.7875], ["Sc", "4i", 0.4104, 0, 0.6771], ["Pd", "2a", 0, 0, 0], ["Pd", "4i", 0.2105, 0, 0.3051], ["Pd", "4i", 0.389, 0, 0.1441], ["Au", "2c", 0, 0, 0.5]], "relaxed_in": "r²SCAN", "starting_structure": "a calculated one from the Alexandria database"}, "values": {"plasma_frequency_eV": 4.07, "rms_fermi_velocity_1e5_m_per_s": 4.25, "resistivity_times_mean_free_path_1e-16_ohm_m2": 14.3, "lowest_plasma_frequency_eV": 3.53, "highest_plasma_frequency_eV": 4.4, "resistivity_times_mean_free_path_along_best_axis_1e-16_ohm_m2": 12.3, "resistivity_times_mean_free_path_along_worst_axis_1e-16_ohm_m2": 18.9}, "ground_state": {"method": "r²SCAN", "program": "dft", "energy_above_hull_meV_per_atom": 46, "magnetic_order": "none"}, "notes_on_the_results": {"notes": ["The plasma frequency is 4.40 eV at 10° from the normal to the ab plane, 4.24 along b and 3.53 at 10° from a, with a root mean square of 4.07. On their own k-mesh, these sums have 0.61 states per eV and atom at the Fermi level.", "The resistivity times λ is 12.3 × 10⁻¹⁶ Ω m² at 7° from c, 13.2 along b and 18.9 at 7° from the normal to the bc plane, with a harmonic mean of 14.3."]}, "run_times": {"this_property": ["r²SCAN single point with band energies, 5 runs (10 atoms, 243 k-points): from 14 s (bands at 137 k-points) to 29 s (bands at 320 k-points) on 16 vCPUs (AMD EPYC), summing to 1.7 min.", "BoltzTraP2, band interpolation and Boltzmann transport, 3 runs (10 atoms, 6 bands): from 4 s (137 irreducible k-points) to 10 s (1,014 irreducible k-points) on 4 vCPUs (AMD EPYC), summing to 19 s.", "Together these used 29 vCPU-minutes."]}}